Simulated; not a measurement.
{"formula": "Mn3Pd4Ge", "space_group": "I4/mmm", "property": "magnetocrystalline anisotropy and orbital moments", "method": {"name": "r²SCAN with spin–orbit coupling, in the projected form, by second variation, summed by tetrahedra", "program": "dft", "known_error": "On 20 ferromagnetic metals in our tests, given their measured structures and orders, it had the measured easy direction for 16 and the anisotropy constant within a factor of two for 10, but another order can reverse its sign. r²SCAN has no unique form for spins that can tilt. On 60 random magnets with small cells, in the DFT code but with smearing, older PAW data and coarser k-meshes, the spin–orbit part in its multicollinear form, which we trust less, differed from the projected form's by a median of 21%, and had the other sign for 6. In the projected form, second variation came within 10% of self-consistent runs for 56 of the 58 of those that had both."}, "notes": ["These values belong to the calculated collinear order, which may well not be the real one, and another order would have others.", "The anisotropy is for 0 K, and includes the dipolar energy. We haven't tested the orbital moments against measurements.", "The remaining notes are on the crystal's structure and ground state.", "r²SCAN can give a metal moments that are too large, or that the real one lacks, and can choose the wrong order.", "r²SCAN's large moments on Mn made several metals' volumes over 5% too large in our tests."], "caution": "The crystal's structure or ground state is in some doubt; see the notes after the results.", "structure": {"cell": {"a": 4.041, "c": 14.493}, "sites": [["Mn", "2a", 0, 0, 0], ["Mn", "4e", 0, 0, 0.25], ["Pd", "8g", 0, 0.5, 0.123], ["Ge", "2b", 0, 0, 0.5]], "relaxed_in": "r²SCAN", "starting_structure": "a calculated one from the Alexandria database"}, "values": {"anisotropy_constant_MJ_per_m3": -0.64, "anisotropy_energy_meV_per_magnetic_atom": -0.16, "easy_plane_at_right_angles_to": "c", "direction_is_clear_of_the_k_point_error": true, "field_that_turns_it_out_of_the_plane_T": 3.6, "spin_magnetisation_T": 0.45, "orbital_moments_μB": {"spins along c": {"Mn1": 0.018, "Mn2": 0.012, "Pd": 0.006}, "spins along a": {"Mn1": 0.009, "Mn2": 0.014, "Pd": 0.007}}}, "ground_state": {"method": "r²SCAN", "program": "dft", "energy_above_hull_meV_per_atom": 37, "magnetic_order": "ferrimagnetic", "kind_of_order_is_decided_in_this_method": false}, "notes_on_the_results": {"notes": ["In the calculated order, spins are opposed in all of the Mn2–Mn2 pairs at 2.86 Å and in half of the Mn1–Mn2 pairs at 3.62 Å. An element's sites are numbered as they come in the structure. The real crystal's pattern can be another.", "Spin–orbit coupling is added to the collinear state by second variation. In r²SCAN the spin moments within atomic spheres are Mn1 4.14; Mn2 4.16 and −4.11; Pd 0.11 and 0.06; Ge −0.04 μB.", "The spins lie in the plane at right angles to c. Along c they cost 0.158 meV per magnetic atom more, so K = −0.64 MJ/m³, to within about 0.03 from the k-points and how they are summed.", "In meV per magnetic atom, the energy along a less that along c is made of −0.201 from spin–orbit coupling in second variation with smearing, −0.002 from removing the smearing and +0.044 from the dipolar fields between the atoms (without a sample's shape). Half the change in each element's spin–orbit energy is Mn −0.041, Pd −0.162, Ge +0.004. That splits what two elements cause together equally between them, and would add up to the first part if second order were exact.", "Orbital moments are means over a site's atoms, projected on orthogonalised (Löwdin) atomic orbitals, in second variation, and positive where parallel to the atom's spin.", "As a magnet it has no easy axis, and so no magnetic hardness.", "The dipolar part is summed over the spin density of the run without spin–orbit coupling. It leaves out each atom's field on itself, taking an atom to be all the points that lie nearest to it.", "In its projected form, r²SCAN sees the spin density only along the direction that is being tested, so a tilt of the spins away from that direction has no exchange field.", "The finest k-mesh has 3,888 points. The directions' energies are summed on it by tetrahedra, which have no smearing but converge more slowly with the k-mesh. The density, the spin and orbital moments and the elements' shares have a Gaussian smearing of 0.1 eV. The PAW data and the cutoff, of 528 eV, are the defaults of the DFT code.", "The remaining notes are on the crystal's structure and ground state.", "The magnetic order is undecided, since most of the net moment is that of Mn spins, alone or in chains or layers, on which the other spins' couplings largely cancel, and no order was obtained that differs only in that these alternate.", "In its magnetic order, a distortion shifts atoms by up to 0.03 Å, which is averaged out in the structure that is given."]}, "run_times": {"this_property": ["r²SCAN single point (8 atoms, 486 k-points, spin-polarised): 31 s on 4 vCPUs (Intel Xeon).", "NumPy and SciPy, dipolar sum over the spin density: 6 s on 4 vCPUs (Intel Xeon).", "r²SCAN single point with force-theorem magnetic anisotropy, continued from the converged state (8 atoms, 486 k-points, 3,888-point k-mesh for the non-self-consistent bands, spin-polarised): 4.6 min on 4 vCPUs (Intel Xeon).", "Together these used 21 vCPU-minutes."]}}